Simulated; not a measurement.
{"formula": "Mn2In2O7", "space_group": "Fd-3m", "property": "electric field gradients and quadrupole couplings", "method": {"name": "r²SCAN+U (U = 1.7 eV on Mn)", "program": "dft", "known_error": "In our tests on 74 crystals, none a known magnet or with a U, 83 quadrupole couplings lay typically 10% from the measured ones, but small ones can be far off, and in four salts with nearly degenerate d orbitals Fe's Mössbauer splittings were mostly 1.6 to 3 times too large."}, "notes": ["The gradients are for atoms at rest. Vzz is the tensor's principal value of largest size. A coupling is the size of eQVzz/h, for the isotope's tabulated quadrupole moment Q (Stone, IAEA, INDC(NDS)-0833, 2021). A site's number counts its element's sites in the structure's order.", "Spin–orbit coupling is left out, which can move the gradients at and beside In. In our tests it moved some heavy elements' by next to nothing, and Bi's in Bi₂Se₃ by over half.", "The gradients are those of the magnetic state, whose order, uneven filling of the orbitals or slight distortion can give a site a gradient or an asymmetry that the structure's symmetry forbids. Where it makes a site's atoms differ, the largest is given. An NQR line leaves out the hyperfine field of that order, which would split it.", "The remaining notes are on the crystal's structure and ground state.", "In our tests on oxides, the gap in r²SCAN with a U missed measured ones by 0.5 eV on average, and was about as often too wide as too narrow.", "r²SCAN+U can choose the wrong magnetic order, or give one to a crystal that really has none."], "structure": {"origin_choice": 2, "cell": {"a": 9.734}, "sites": [["Mn", "16c", 0, 0, 0], ["In", "16d", 0.5, 0.5, 0.5], ["O", "8b", 0.375, 0.375, 0.375], ["O", "48f", 0.3309, 0.125, 0.125]], "relaxed_in": "r²SCAN+U (U = 1.7 eV on Mn)", "starting_structure": "a calculated one from the Materials Project"}, "values": {"sites": {"Mn": {"Vzz_1e21_V_per_m2": 2.62, "asymmetry": 0.0, "isotope": "55Mn", "quadrupole_coupling_size_MHz": 20.9, "highest_NQR_line_MHz": 6.27}, "In": {"Vzz_1e21_V_per_m2": -11.5, "asymmetry": 0.0, "Vzz_axis": "along ⟨111⟩ (towards a neighbouring O)", "isotope": "115In", "quadrupole_coupling_size_MHz": 216, "highest_NQR_line_MHz": 35.9}, "O1": {"Vzz_1e21_V_per_m2": 0.0}, "O2": {"Vzz_1e21_V_per_m2": -6.19, "asymmetry": 0.78, "isotope": "17O", "quadrupole_coupling_size_MHz": 3.83, "highest_NQR_line_MHz": 1.05}}}, "ground_state": {"method": "r²SCAN+U", "program": "dft", "energy_above_hull_meV_per_atom": 0, "magnetic_order": "ferromagnetic"}, "notes_on_the_results": {"notes": ["By Löwdin's projections, In's p orbital along the axis of Vzz holds 0.38 electrons, and the two across it 0.39 each on average. These counts move charge from anions to cations, so they compare only between sites with like neighbours, and to about 0.03 electron. So small an imbalance says little about the gradient."]}, "run_times": {"this_property": ["r²SCAN+U single point with electric field gradients (22 atoms, 6×6×6 k-mesh, spin-polarised): 26 s on 4 vCPUs (AMD EPYC).", "r²SCAN+U single point (22 atoms, 6×6×6 k-mesh, spin-polarised): 42 s on 4 vCPUs (AMD EPYC).", "Together these used 4.5 vCPU-minutes."]}}